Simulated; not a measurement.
{"formula": "KI", "space_group": "Fm-3m", "property": "an insulator's quasiparticle gap, as photoemission measures it", "method": {"name": "G₀W₀, starting from the crystal as relaxed in r²SCAN+rVV10", "program": "dft", "settings": {"start": "r²SCAN"}, "as_run": ["G₀W₀ from r²SCAN, by the DFT code, on the structure that r²SCAN+rVV10 relaxed in the DFT code, with the screening's full dependence on frequency and without spin–orbit coupling or phonons."], "by_quantity": ["band gap, least direct gap: G₀W₀ from r²SCAN"], "in_general": "One step of many-body perturbation theory corrects a starting functional's band edges for screened exchange and correlation. Excitons, phonons and spin–orbit coupling, which usually lower absorption edges, are left out. Started from r²SCAN it averaged 0.1 eV above 24 simple solids' measured gaps, and started from HSE06 0.3, scattering by 0.2. From r²SCAN, shallow filled d levels left gaps too narrow, by 1.4 eV in CuCl and 0.5 in ZnO, probably partly because our basis is incomplete. The DFT code calculates the quasiparticle levels. Our own scripts extrapolate them in plane waves and k-points, interpolate the corrections onto the crystal's denser bands, and for heavy atoms may estimate spin–orbit coupling from its effect in r²SCAN."}, "notes": ["G₀W₀ from r²SCAN, by the DFT code, on the structure that r²SCAN+rVV10 relaxed in the DFT code, with the screening's full dependence on frequency and without spin–orbit coupling or phonons."], "values": {"band_gap_by_G₀W₀_from_r²SCAN_in_eV": 6.58, "least_direct_gap_by_G₀W₀_from_r²SCAN_in_eV": 6.58, "excess_of_the_least_direct_gap_over_the_band_gap_by_G₀W₀_from_r²SCAN_in_eV": 0}, "structure": {"cell": {"a": 7.006}, "sites": [["K", "4a", 0, 0, 0], ["I", "4b", 0.5, 0.5, 0.5]], "relaxed_in": "r²SCAN+rVV10", "starting_structure": "a measured one from the Crystallography Open Database"}, "notes_on_the_results": {"notes": ["Band gap by G₀W₀: 6.58 eV, direct, at Γ.", "In r²SCAN without rVV10, G₀W₀'s two edge states lie 4.68 eV apart. With bare exact exchange in place of r²SCAN's exchange and correlation they would lie 10.8 eV apart, so screening takes back 4.3 eV. The quasiparticles' weights Z are 0.82 at the top and 0.86 at the bottom.", "Convergence: 64 k-points, with the screening and the empty bands cut off at 100 eV, give an unconverged 6.45 eV. Extrapolating the mesh, from 27 and 64 points, changes that by 0.00 eV. Extrapolating the basis, by runs with harder PAW files and cutoffs of up to 400 eV on a coarser mesh, and by a remainder that is fitted to higher cutoffs in small cells, changes it by +0.13 eV. The numerical error is about ±0.05 eV, mostly from the basis.", "Spin–orbit coupling narrows r²SCAN's gap by 0.32 eV, and with its effect on each edge G₀W₀ would give about 6.27 eV."], "on_the_method": {"caveats": ["The numerical error is about ±0.05 eV, mostly from the basis."], "uncertainty_of_the_calculation": {"band gap": "0.05 eV"}}}, "run_times": {"this_calculation": ["G₀W₀@r²SCAN quasiparticle energies with their ground state, 6 runs (2 atoms): from 3 s (2×2×2 k-mesh, 208 bands, 100 eV screening cutoff) to 5.3 min (2×2×2 k-mesh, 1,574 bands, 400 eV screening cutoff) on 4 vCPUs (Intel Xeon), summing to 6.7 min.", "r²SCAN+rVV10 single point with band energies (2 atoms, 5×5×5 k-mesh, bands at 7 k-points): 7 s on 4 vCPUs (Intel Xeon).", "r²SCAN single point, 2 runs (2 atoms): 1 s (5×5×5 k-mesh) and 1 s (432 k-points) on 4 vCPUs (Intel Xeon).", "r²SCAN single point with band energies, 2 runs (2 atoms, 5×5×5 k-mesh): 2 s (bands at 2 k-points) and 7 s (bands at 47 k-points) on 4 vCPUs (Intel Xeon).", "r²SCAN+SOC single point with band energies (2 atoms, 5×5×5 k-mesh, with a search for the band edges over many further k-points): 20 s on 4 vCPUs (Intel Xeon).", "Together these used 29 vCPU-minutes."]}}